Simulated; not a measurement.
{"formula": "RbK2Cu2Cl7", "space_group": "I4/mmm", "property": "altermagnetism and spin splitting", "method": {"name": "r²SCAN+U+rVV10 (U = 3 eV on Cu)", "program": "dft", "known_error": "Its classing of a given order agreed with a second analysis for all 137 antiferromagnets in our tests, so it is as sure as the calculated order and structure."}, "notes": ["These values belong to the calculated collinear order, which may well not be the real one, and another order would have others.", "In the calculated order, spins are opposed in all of the Cu–Cu pairs at 4.77 Å and in none at 4.89 Å. The real crystal's pattern can be another.", "The remaining notes are on the crystal's structure and ground state.", "r²SCAN+U+rVV10 can choose the wrong magnetic order, or give one to a crystal that really has none."], "caution": "The crystal's structure or ground state is in some doubt; see the notes after the results.", "structure": {"cell": {"a": 4.891, "c": 24.281}, "sites": [["Rb", "2a", 0, 0, 0], ["K", "4e", 0, 0, 0.1792], ["Cu", "4e", 0, 0, 0.4018], ["Cl", "2b", 0, 0, 0.5], ["Cl", "4e", 0, 0, 0.3064], ["Cl", "8g", 0, 0.5, 0.0959]], "relaxed_in": "r²SCAN+U+rVV10 (U = 3 eV on Cu)", "starting_structure": "a calculated one from the Alexandria database"}, "values": {"is_altermagnet": false, "largest_spin_moment_within_a_sphere_μB": 0.48}, "ground_state": {"method": "r²SCAN+U+rVV10", "program": "dft", "energy_above_hull_meV_per_atom": 35, "magnetic_order": "antiferromagnetic"}, "notes_on_the_results": {"notes": ["It isn't an altermagnet, since an inversion takes one spin's atoms to the other's, which makes the two spins' bands the same at every k-point. None of the orders that were searched is one.", "The remaining notes are on the crystal's structure and ground state.", "The crystal comes out as a metal with its U, which suits insulators: a U favours moments, and an order of charges or orbitals that would open a gap can be missed."]}}